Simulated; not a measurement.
{"formula": "Nb4VMo5", "space_group": "P4/mmm", "property": "optical response and colour of a metal", "method": {"name": "r²SCAN", "program": "dft", "known_error": "In our tests on 21 metals, its reflectance near 633 nm missed the measured one by 4 percentage points in the median, but by 19 to 28 in copper, TiN and AuAl₂, and in an earlier test by 38 in VN."}, "notes": ["The spectrum is that of independent particles, without local fields or spin–orbit coupling. The free electrons' damping isn't calculated, but taken as 0.1 eV. The transitions between bands are smeared by 0.1 eV, and their lifetimes, which would smooth peaks and dips, are left out.", "A reflectance is a flat surface's at normal incidence, and the colour is that of its mirror reflection in daylight. They and ε are means over polarisations. The film is free-standing and has that mean ε, and the sunlight is AM1.5G. The sphere is far smaller than the wavelength, and a value for a range is a mean over photon energy.", "The lowest plasmon is taken as the first energy at which ε₁ rises through zero with an ε₂ under 2, or under 5 if that zero is sharp. The strongest peak of energy loss can lie far higher. Over 8 eV ε₁ often grazes zero, so the plasmon can be many eV wide, and another zero could have counted. Its energy hasn't been tested against measurement."], "structure": {"cell": {"a": 3.189, "c": 15.926}, "sites": [["Nb", "2g", 0, 0, 0.1955], ["Nb", "2g", 0, 0, 0.3984], ["V", "1a", 0, 0, 0], ["Mo", "1d", 0.5, 0.5, 0.5], ["Mo", "2h", 0.5, 0.5, 0.0938], ["Mo", "2h", 0.5, 0.5, 0.2966]], "relaxed_in": "r²SCAN", "starting_structure": "a calculated one from the Alexandria database"}, "values": {"unscreened_plasma_energy_of_free_electrons_eV": 7.85, "least_unscreened_plasma_energy_over_polarisations_eV": 7.31, "polarisation_of_plasmon_and_onset": "none, as they are those of the mean ε", "lowest_plasmon_eV": 11.16, "interband_onset_eV": null, "reflectance_percent": {"450 nm": 58, "550 nm": 57, "633 nm": 57, "650 nm": 58}, "permittivity_at_633_nm": {"ε1": -2.4, "ε2": 22}, "interband_ε2": {"0.5 eV": 56, "0.75 eV": 35, "1 eV": 30, "1.25 eV": 31, "1.5 eV": 29, "2 eV": 22, "3 eV": 20, "5 eV": 19}, "plasmonic_quality_−ε1/ε2_at_633_nm": 0.11, "colour_CIELAB": {"L*": 80, "a*": 0, "b*": -1, "C*": 1}, "sunlight_absorbed_by_an_opaque_piece_percent": 32, "daylight_through_a_10_nm_film_percent": 17, "width_of_hyperbolic_range_eV": 0.0, "absorption_of_a_small_sphere_in_water_um2_per_um3": {"400 to 700 nm": 11, "700 to 1350 nm": 3.8}, "mean_interband_ε2_from_800_to_2500_nm": 34}, "ground_state": {"method": "r²SCAN", "program": "dft", "energy_above_hull_meV_per_atom": 20, "magnetic_order": "none"}, "notes_on_the_results": {"notes": ["The free electrons' plasma energy is 7.85 eV (8.1 across c and 7.3 along c). The mean ε₁ first rises through zero at 2.12 eV, but with an ε₂ of 23 that is too damped to count as a plasmon. The lowest zero that is sharp, or has little loss, is the plasmon at 11.16 eV.", "Up to 8 eV, the mean ε₂ of the transitions between bands has local peaks of 26 at 2.4 eV and 25 at 4.1 eV. It is already over 1 at 0.3 eV, the lowest energy that is looked at, so no onset is given. A clear window, in which it stays under 1 just above the plasmon, is looked for only where the plasmon lies under 5 eV.", "The absorption of a small sphere of it in water has no strong, clear peak between 0.5 and 5 eV, but rises to 26 μm² per μm³ by 5 eV. The sphere's plasmon needs ε₁ near −3.5 and a small ε₂.", "From 3.20 eV to 3.32 eV, ε₁ is negative for one polarisation and positive for another, and that is the widest of several such stretches. But to count as hyperbolic it has to be larger in size than ε₂ in both, and no such range is 0.05 eV wide. Within that stretch it comes nearest at 3.27 eV, where ε is 0.73 + 19i across c and −0.73 + 19i along c."]}, "run_times": {"this_property": ["r²SCAN single point with independent-particle optics (10 atoms, 392 k-points, 169 bands, k·p interpolation between the k-points): 3.1 min on 4 vCPUs (AMD EPYC)."]}}